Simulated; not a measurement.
{"material": "amorphous SiO₂/largely crystalline HfO₂ with an oxide layer of 50% Ba and 50% Ga", "family": "dipole layers between amorphous silica and largely crystalline hafnia", "design": {"dopant": "Ga", "codopant": "Ba", "share": 50}, "added_cations_1e14_per_cm2": {"Ba": 3.63, "Ga": 3.63}, "method": "Learned potentials made this structure. NEP89 quenched the two films, and PET-MAD relaxed them, and then, with every mass set to 25 u, melted the middle of the stack at 5000 K, held it at 3200 K for 4.5 ps, cooled it to 1400 K in 9 ps and then to 100 K, and relaxed it. r²SCAN at 500 eV (PAW, Γ point, dipole correction) then relaxed it for up to 12 steps, towards 0.12 eV/Å. Atoms tagged 0 stayed where the potentials put them, and those tagged 2 moved as one body. The undoped stacks' and crystalline oxides' values were calculated beforehand in the DFT code, with the same PAW files. A threshold shift is the vacuum step of a blank, which is the same stack with a layer of HfO₂, less this stack's.", "check_against_measurements": "This method missed its check: for six elements, differences between mean shifts were 0.32 V off, where 0.25 was allowed and predicting no change gives 0.44. That supports a large change's direction, and not its size. The other quantities are unchecked. No measured shift was compared for Ba. No measured shift was compared for Ga.", "limits": "There is no silicon channel, gate metal or fixed charge, and the layer was put at the interface by hand. The potentials have no explicit long-range electrostatics. PET-MAD's energies favour large dipoles more than r²SCAN's do, so it probably exaggerates differences between layers. The slab's free faces can set its gap. The melt's height is fixed by an assumed volume for each oxide, which the added thickness mostly repeats.", "note": "This is one small glass. Its step scatters from glass to glass by 0.6 to 1.2 V, depending on the layer, so only the mean of many is a prediction. A state's shares are as the DFT code divides it among the atoms, and another division would give other shares.", "zero_of_the_shifts": "The blank only adds HfO₂ to HfO₂, which should shift nothing, yet its vacuum step lies 0.26 ± 0.05 V from that of the stack with no layer, for an unknown cause. So the zero of these shifts is unsure by about that much, and those from the blank were mostly more negative than the measured ones.", "threshold_shift_of_all_cells_V": {"mean": -0.695, "standard_error": 0.082, "cells": 128, "mean_from_the_stack_with_no_layer": -0.43}, "r2SCAN": {"vacuum_step_hafnia_less_silica_eV": -0.802, "slab_gap_eV": 3.697, "highest_filled_state_shares": {"O": 0.95, "Si": 0.0, "Hf": 0.03, "Ba": 0.01, "Ga": 0.01}, "lowest_empty_state_shares": {"O": 0.53, "Si": 0.03, "Hf": 0.2, "Ba": 0.02, "Ga": 0.22}, "threshold_shift_V": -0.114, "largest_force_left_eV_per_angstrom": 0.087, "dopants": {"Ba": {"effective_coordination_number": 5.56, "oxygen_bond_angstrom": 2.765, "share_of_its_oxygens_on_Si": 0.45, "share_of_its_oxygens_on_Hf": 0.5}, "Ga": {"effective_coordination_number": 4.19, "oxygen_bond_angstrom": 1.879, "share_of_its_oxygens_on_Si": 0.44, "share_of_its_oxygens_on_Hf": 0.56}}, "Si_O_Si_bridges": 43, "oxygens_on_one_Si": 10, "O_O_bonds": 0}, "structure_from_the_learned_potentials": {"cell_angstrom": [10.5, 10.5, 30.0], "elements": "O O O O O O O O O O Si O O Si O Si O Si Si Si O O Si O Si Si O O O O O O O O O Si Si Si Si O O O O Si Si Si Si O O O O O O Si O Si Si Si O Si Si O O O Si O O O O O O O O O Hf O O Hf O O O O Hf Hf O Hf Hf O O O O O O O Hf Hf Hf O O O Hf O O O O Hf O O O O O Hf Hf O O O O Hf O O O Hf Hf O O Hf Hf O O O Hf O Hf O O Hf Hf O Hf O Hf O O O Ba Ga O Ga O Ga Ba O O O Ga O O Ba O Ba O O", "tags": "111111010110011001101100110001111110100000001100101011010100010101000000212212122222111121121111122112211112221212222211212122112222211111212211111111111111111111", "positions_angstrom": [[3.122, 6.757, 13.12], [5.306, 9.448, 13.314], [9.565, 9.831, 11.13], [1.395, 0.369, 10.24], [10.006, 4.763, 11.342], [1.986, 1.837, 15.271], [4.453, 9.65, 7.12], [2.44, 9.762, 14.837], [8.537, 1.467, 6.671], [8.894, 7.112, 11.047], [3.978, 5.565, 12.489], [7.376, 3.233, 5.358], [0.946, 4.693, 7.36], [3.822, 2.547, 12.446], [5.878, 0.033, 10.931], [6.876, 3.673, 9.281], [5.668, 2.308, 6.883], [0.764, 2.889, 14.974], [1.719, 1.968, 10.519], [7.638, 4.477, 6.399], [7.57, 4.74, 10.315], [6.964, 2.123, 9.77], [7.037, 1.801, 6.143], [3.736, 7.984, 9.179], [3.114, 0.718, 14.741], [10.397, 10.277, 9.856], [4.227, 7.091, 6.772], [0.634, 2.072, 6.951], [2.06, 8.692, 7.253], [10.15, 8.376, 13.165], [3.273, 4.08, 12.662], [4.174, 5.844, 10.852], [8.783, 2.894, 12.748], [0.579, 2.333, 11.594], [0.651, 3.819, 13.644], [10.15, 5.696, 7.384], [9.095, 8.475, 11.986], [1.544, 3.213, 7.689], [5.978, 0.838, 9.53], [6.539, 0.26, 5.766], [0.088, 8.867, 9.085], [5.784, 6.479, 8.748], [7.687, 3.846, 7.897], [4.573, 2.698, 8.009], [6.096, 9.236, 11.902], [4.831, 7.021, 9.964], [0.469, 8.68, 7.503], [9.09, 5.178, 6.258], [5.552, 7.98, 11.041], [5.279, 3.87, 8.924], [7.685, 0.829, 14.27], [10.352, 9.984, 6.728], [3.243, 2.182, 10.971], [8.318, 2.313, 14.209], [9.738, 0.863, 8.858], [10.23, 3.499, 12.318], [5.798, 6.813, 7.141], [8.973, 5.618, 10.407], [4.536, 1.378, 8.965], [9.944, 0.983, 7.258], [3.575, 8.362, 7.59], [7.589, 8.912, 12.392], [6.461, 5.6, 6.312], [5.362, 2.599, 12.895], [6.073, 9.755, 6.983], [3.162, 1.23, 13.187], [9.519, 5.755, 8.877], [6.605, 8.215, 6.831], [3.15, 3.108, 7.348], [6.627, 10.364, 8.398], [1.504, 2.949, 9.277], [10.481, 7.232, 6.986], [4.56, 1.361, 22.825], [2.671, 5.267, 20.833], [1.057, 8.082, 24.214], [1.055, 9.336, 22.631], [2.998, 2.699, 20.687], [6.306, 5.498, 23.114], [8.758, 3.022, 18.603], [1.06, 6.611, 22.826], [6.306, 4.123, 24.584], [8.053, 9.338, 22.631], [9.807, 5.5, 23.114], [4.559, 2.831, 24.216], [4.537, 4.919, 18.847], [0.964, 3.933, 20.555], [9.861, 1.237, 19.291], [9.858, 5.278, 20.966], [8.056, 6.614, 22.824], [6.33, 6.678, 17.014], [9.789, 2.693, 20.843], [1.06, 4.085, 22.634], [6.251, 10.145, 21.0], [8.226, 0.13, 18.948], [2.877, 6.578, 19.275], [1.013, 9.033, 20.505], [2.736, 1.251, 19.29], [2.809, 1.683, 24.642], [2.806, 4.124, 24.592], [9.666, 8.003, 20.453], [8.146, 3.926, 20.403], [9.802, 1.685, 24.641], [2.809, 6.935, 24.642], [6.229, 5.324, 20.944], [6.732, 9.471, 16.163], [6.18, 6.273, 18.957], [1.152, 7.58, 18.943], [6.306, 9.375, 24.59], [8.057, 1.366, 22.816], [4.557, 6.613, 22.823], [2.801, 0.031, 21.019], [9.804, 0.248, 23.115], [4.692, 3.799, 20.547], [6.306, 6.932, 24.641], [9.807, 6.934, 24.64], [4.563, 9.338, 22.629], [4.554, 4.086, 22.633], [2.806, 0.249, 23.114], [4.64, 7.593, 19.304], [9.237, 7.729, 17.341], [1.056, 1.361, 22.831], [4.434, 9.297, 20.478], [4.558, 8.082, 24.214], [1.052, 3.873, 16.269], [2.807, 9.376, 24.583], [8.057, 2.832, 24.21], [3.196, 4.14, 16.956], [6.366, 2.834, 20.147], [8.057, 4.09, 22.628], [6.312, 1.682, 24.639], [8.056, 8.083, 24.215], [9.805, 4.126, 24.586], [6.309, 0.246, 23.114], [1.097, 10.442, 19.062], [9.842, 10.458, 21.008], [9.802, 6.63, 18.977], [8.063, 9.371, 20.466], [7.196, 8.088, 19.158], [1.057, 2.834, 24.218], [2.763, 8.041, 20.788], [2.808, 5.496, 23.119], [9.802, 9.376, 24.586], [3.69, 2.512, 17.989], [9.806, 2.144, 14.955], [6.255, 1.463, 17.728], [10.408, 3.315, 17.685], [8.066, 5.476, 19.035], [7.455, 8.148, 17.188], [4.618, 0.802, 15.392], [6.137, 10.434, 14.671], [2.088, 8.898, 12.37], [5.405, 5.502, 13.312], [4.485, 4.124, 15.572], [0.524, 4.958, 18.713], [5.729, 3.903, 14.183], [10.213, 1.419, 17.302], [7.317, 3.362, 14.932], [10.316, 9.841, 15.844], [2.933, 6.086, 17.269], [4.41, 7.36, 15.33], [1.111, 2.572, 19.032], [4.298, 0.008, 18.916]]}, "structure_after_r2SCAN": {"cell_angstrom": [10.5, 10.5, 30.0], "elements": "O O O O O O O O O O Si O O Si O Si O Si Si Si O O Si O Si Si O O O O O O O O O Si Si Si Si O O O O Si Si Si Si O O O O O O Si O Si Si Si O Si Si O O O Si O O O O O O O O O Hf O O Hf O O O O Hf Hf O Hf Hf O O O O O O O Hf Hf Hf O O O Hf O O O O Hf O O O O O Hf Hf O O O O Hf O O O Hf Hf O O Hf Hf O O O Hf O Hf O O Hf Hf O Hf O Hf O O O Ba Ga O Ga O Ga Ba O O O Ga O O Ba O Ba O O", "tags": "111111010110011001101100110001111110100000001100101011010100010101000000212212122222111121121111122112211112221212222211212122112222211111212211111111111111111111", "positions_angstrom": [[2.868, 6.849, 12.957], [5.046, 9.508, 13.225], [9.463, 9.807, 11.111], [1.304, 0.374, 10.292], [9.92, 4.825, 11.367], [1.622, 1.925, 15.466], [4.453, 9.65, 7.12], [2.023, 9.863, 14.849], [8.537, 1.467, 6.671], [8.77, 7.15, 11.02], [3.765, 5.63, 12.449], [7.376, 3.233, 5.358], [0.946, 4.693, 7.36], [3.513, 2.626, 12.53], [5.841, 0.045, 10.921], [6.876, 3.673, 9.281], [5.668, 2.308, 6.883], [0.371, 2.904, 15.019], [1.606, 1.982, 10.541], [7.638, 4.477, 6.399], [7.53, 4.766, 10.298], [6.97, 2.122, 9.769], [7.037, 1.801, 6.143], [3.736, 7.984, 9.179], [2.682, 0.824, 14.802], [10.333, 10.26, 9.862], [4.227, 7.091, 6.772], [0.634, 2.072, 6.951], [2.06, 8.692, 7.253], [9.948, 8.391, 13.208], [2.99, 4.175, 12.58], [4.14, 5.836, 10.838], [8.552, 2.953, 12.662], [0.404, 2.376, 11.539], [0.407, 3.801, 13.667], [10.15, 5.696, 7.384], [8.934, 8.484, 11.998], [1.544, 3.213, 7.689], [5.978, 0.838, 9.53], [6.539, 0.26, 5.766], [0.088, 8.867, 9.085], [5.784, 6.479, 8.748], [7.687, 3.846, 7.897], [4.573, 2.698, 8.009], [5.966, 9.254, 11.903], [4.812, 7.012, 9.962], [0.469, 8.68, 7.503], [9.09, 5.178, 6.258], [5.528, 7.97, 11.035], [5.279, 3.87, 8.924], [7.287, 0.921, 14.143], [10.352, 9.984, 6.728], [3.13, 2.14, 11.027], [7.994, 2.37, 14.103], [9.738, 0.863, 8.858], [10.041, 3.516, 12.302], [5.798, 6.813, 7.141], [8.916, 5.657, 10.392], [4.536, 1.378, 8.965], [9.944, 0.983, 7.258], [3.575, 8.362, 7.59], [7.449, 8.946, 12.438], [6.461, 5.6, 6.312], [5.006, 2.626, 13.1], [6.073, 9.755, 6.983], [2.677, 1.421, 13.282], [9.519, 5.755, 8.877], [6.605, 8.215, 6.831], [3.15, 3.108, 7.348], [6.627, 10.364, 8.398], [1.504, 2.949, 9.277], [10.481, 7.232, 6.986], [3.727, 1.475, 22.745], [1.866, 5.385, 20.718], [0.225, 8.196, 24.135], [0.222, 9.45, 22.552], [2.131, 2.806, 20.718], [5.473, 5.611, 23.034], [7.954, 3.131, 18.548], [0.227, 6.724, 22.747], [5.473, 4.236, 24.505], [7.221, 9.452, 22.552], [8.974, 5.613, 23.035], [3.726, 2.944, 24.136], [3.745, 5.105, 18.758], [0.155, 4.033, 20.49], [9.05, 1.356, 19.21], [9.047, 5.394, 20.892], [7.224, 6.727, 22.744], [5.597, 6.807, 16.958], [8.975, 2.805, 20.78], [0.227, 4.198, 22.555], [5.438, 10.266, 20.902], [7.442, 0.222, 18.871], [2.103, 6.728, 19.192], [0.199, 9.147, 20.425], [1.92, 1.375, 19.272], [1.976, 1.797, 24.562], [1.974, 4.238, 24.513], [8.868, 8.124, 20.4], [7.323, 4.025, 20.337], [8.97, 1.798, 24.562], [1.976, 7.048, 24.562], [5.377, 5.441, 20.859], [6.25, 9.611, 16.101], [5.406, 6.412, 18.909], [0.35, 7.667, 18.897], [5.474, 9.488, 24.51], [7.225, 1.48, 22.736], [3.724, 6.726, 22.743], [1.968, 0.148, 20.941], [8.972, 0.362, 23.035], [3.83, 3.899, 20.442], [5.473, 7.045, 24.562], [8.974, 7.048, 24.561], [3.73, 9.451, 22.55], [3.721, 4.199, 22.554], [1.974, 0.362, 23.035], [3.874, 7.747, 19.236], [8.532, 7.786, 17.283], [0.223, 1.474, 22.752], [3.621, 9.432, 20.396], [3.726, 8.196, 24.134], [0.477, 3.924, 16.297], [1.975, 9.489, 24.504], [7.224, 2.946, 24.131], [2.668, 4.291, 16.985], [5.536, 2.951, 20.117], [7.224, 4.204, 22.549], [5.479, 1.795, 24.559], [7.223, 8.196, 24.136], [8.973, 4.239, 24.506], [5.477, 0.359, 23.034], [0.283, 10.546, 18.959], [9.034, 10.584, 20.928], [9.003, 6.716, 18.949], [7.269, 9.491, 20.406], [6.459, 8.184, 19.097], [0.224, 2.948, 24.139], [1.966, 8.167, 20.7], [1.975, 5.61, 23.039], [8.969, 9.489, 24.507], [3.04, 2.743, 18.2], [9.486, 2.069, 14.807], [5.523, 1.569, 17.735], [9.647, 3.437, 17.602], [7.259, 5.575, 18.978], [6.777, 8.228, 17.132], [4.206, 0.872, 15.381], [5.731, 10.566, 14.599], [1.816, 9.006, 12.377], [5.08, 5.55, 13.424], [4.095, 4.139, 15.719], [-0.314, 5.043, 18.628], [5.38, 3.984, 14.337], [9.398, 1.577, 17.214], [7.074, 3.467, 14.865], [9.693, 9.892, 15.827], [2.213, 6.226, 17.157], [3.768, 7.541, 15.316], [0.316, 2.668, 18.976], [3.442, 0.11, 18.816]]}, "run_times": ["melt and quench of 2 cells with the learned potential PET-MAD, 64 runs (162 atoms): 2,363 to 5,085 s each on 4 vCPUs (AMD EPYC, Intel Xeon).", "r²SCAN relaxation, 128 runs (162 atoms): 105 to 721 s each on 16 vCPUs (AMD EPYC, Intel Xeon).", "HSE06 single point, 4 runs (162 atoms): 420 to 1,134 s each on 16 vCPUs (AMD EPYC, Intel Xeon)."]}